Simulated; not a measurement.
{"formula": "RbCd2InCl6", "space_group": "C2/c", "property": "Bader charges", "method": {"name": "r²SCAN+rVV10, with Bader's analysis of the density", "program": "our DFT code", "known_error": "In our tests on over 100 crystals, our DFT code's and VASP's mean charges of an element differed by 0.01 e in the median, and by about 0.3 e at most, in perchlorates, where our DFT code's match a calculation with all the electrons."}, "notes": ["A Bader charge is not an oxidation state: in a salt it's usually smaller, and in an alloy it also counts how the atoms share the space.", "Our own script averages the atoms' charges, and gives any maximum of the density on a bond between two like atoms of a non-metal or metalloid to those atoms.", "The remaining notes are on the crystal's structure and ground state.", "The gap of a halide in r²SCAN+rVV10 is typically 25 to 35% too narrow, by our tests."], "caution": "The crystal's structure or ground state is in some doubt; see the notes after the results.", "values": {"mean_charges_e": {"Rb": 0.87, "Cd": 1.2, "In": 0.8, "Cl": -0.68}, "mean_basin_volumes_Å3": {"Rb": 27.5, "Cd": 18.1, "In": 28.0, "Cl": 31.8}}, "structure": {"cell": {"a": 14.677, "b": 11.117, "c": 7.126, "beta": 96.3}, "sites": [["Rb", "4e", 0, 0.1627, 0.25], ["Cd", "8f", 0.2363, 0.1111, 0.6723], ["In", "4e", 0, 0.5493, 0.25], ["Cl", "8f", 0.1314, 0.3641, 0.0835], ["Cl", "8f", 0.1509, 0.3063, 0.5811], ["Cl", "8f", 0.1436, 0.0338, -0.0452]], "relaxed_in": "r²SCAN+rVV10", "starting_structure": "a calculated one from the Alexandria database"}, "ground_state": {"method": "r²SCAN+rVV10", "program": "our DFT code", "energy_above_hull_meV_per_atom": 78, "magnetic_order": "none"}, "notes_on_the_results": {"notes": ["The basins leave out 2% of the cell, where the density is under 0.001 electrons per bohr³.", "The remaining notes are on the crystal's structure and ground state.", "The crystal's relaxation moved far from the starting structure."]}, "run_times": {"this_property": ["Our DFT code, r²SCAN+rVV10 single point with Bader charges (20 atoms, 64 k-points): 17 s on 16 vCPUs (AMD EPYC)."]}}